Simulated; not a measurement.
{"formula": "CaZn(TeO3)2", "space_group": "C2/c", "property": "electric field gradients and quadrupole couplings", "method": {"name": "r²SCAN+rVV10", "program": "dft", "known_error": "In our tests on 74 crystals, 83 quadrupole couplings of various elements lay typically 10% from the measured ones, and within 25% four times in five, though small ones can be far off."}, "notes": ["The gradients are for atoms at rest. Vzz is the tensor's principal value of largest size. A coupling is the size of eQVzz/h, for the isotope's tabulated quadrupole moment Q (Stone, IAEA, INDC(NDS)-0833, 2021). A site's number counts its element's sites in the structure's order.", "Spin–orbit coupling is left out, which can move the gradients at and beside Te. In our tests it moved some heavy elements' by next to nothing, and Bi's in Bi₂Se₃ by over half.", "The remaining notes are on the crystal's structure and ground state.", "The gap in r²SCAN+rVV10 is typically 20 to 30% too narrow, by our tests."], "structure": {"cell": {"a": 8.613, "b": 13.644, "c": 5.803, "beta": 98.61}, "sites": [["Ca", "4e", 0, 0.1579, 0.25], ["Zn", "4e", 0, 0.7512, 0.25], ["Te", "8f", 0.2032, 0.4076, 0.1658], ["O", "8f", 0.0831, 0.2975, 0.0477], ["O", "8f", 0.1528, 0.1621, 0.6237], ["O", "8f", 0.1817, 0.0714, 0.0746]], "relaxed_in": "r²SCAN+rVV10", "starting_structure": "a calculated one from the Alexandria database"}, "values": {"sites": {"Ca": {"Vzz_1e21_V_per_m2": -2.69, "asymmetry": 0.32, "isotope": "43Ca", "quadrupole_coupling_size_MHz": 2.66, "highest_NQR_line_MHz": 0.564}, "Zn": {"Vzz_1e21_V_per_m2": -5.39, "asymmetry": 0.33, "Vzz_axis": "at 21° to its shortest bond (to O)", "isotope": "67Zn", "quadrupole_coupling_size_MHz": 15.9, "highest_NQR_line_MHz": 4.67}, "Te": {"Vzz_1e21_V_per_m2": -45.3, "asymmetry": 0.19}, "O1": {"Vzz_1e21_V_per_m2": 10.3, "asymmetry": 0.51, "isotope": "17O", "quadrupole_coupling_size_MHz": 6.36, "highest_NQR_line_MHz": 1.82}, "O2": {"Vzz_1e21_V_per_m2": 11.1, "asymmetry": 0.43, "isotope": "17O", "quadrupole_coupling_size_MHz": 6.87, "highest_NQR_line_MHz": 1.99}, "O3": {"Vzz_1e21_V_per_m2": 11.1, "asymmetry": 0.02, "isotope": "17O", "quadrupole_coupling_size_MHz": 6.88, "highest_NQR_line_MHz": 2.06}}}, "ground_state": {"method": "r²SCAN+rVV10", "program": "dft", "energy_above_hull_meV_per_atom": 77, "magnetic_order": "none"}, "run_times": {"this_property": ["r²SCAN+rVV10 single point with electric field gradients (20 atoms, 135 k-points): 12 s on 16 vCPUs (AMD EPYC)."]}}